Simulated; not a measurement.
{"formula": "AgCoS2", "space_group": "R-3m", "property": "Seebeck coefficient against doping and temperature", "of": {"carriers": "holes"}, "method": {"name": "Boltzmann equation at a constant relaxation time, on r²SCAN's bands with spin–orbit coupling", "program": "The DFT code and BoltzTraP2 26.3.1", "known_error": "In our tests on 18 doped crystals with gaps under 1 eV in r²SCAN, it missed 76 measured coefficients by 24 μV/K in the median, and nine in ten by under 100."}, "notes": ["BoltzTraP2 interpolated the bands from 385 k-points that symmetry leaves distinct, and misses further points near the edges by about 1 meV.", "The undoped values hang on the gap, and the coefficient above all on the assumption that electrons and holes have the same relaxation time. At 300 K they hold only for a perfect crystal, since a real one's defects can outnumber so few carriers. At 300 K the coefficient can be tens of μV/K off, since the sums count no state over 18 kT from the Fermi level.", "Each mass is that of one parabolic band with as many holes and the same conductivity or Seebeck coefficient. Those are of the holes alone, and count the undoped crystal's own among them.", "The values without an axis are for grains of all orientations side by side.", "While one sign of carrier conducts, the coefficient depends on how the relaxation time changes with energy, and not on its length. The second set of values has scattering in proportion to the density of states, which in doped crystals missed measurements by more, nearly always falling short, and sometimes had the wrong sign.", "Doping only moves the Fermi level in the static crystal's bands, which is crude at 10²¹ per cm³. Phonon drag and polarons are left out, and whether the crystal can be so doped or so heated isn't calculated.", "The remaining notes are on the crystal's structure and ground state.", "r²SCAN puts Cu's and Ag's filled d levels too high, so such a compound's gap is typically 0.6 to 1.1 eV too narrow, and can close."], "caution": "Some of these results are doubtful; see the notes after them.", "structure": {"cell": {"a": 3.349, "c": 21.201}, "sites": [["Ag", "3a", 0, 0, 0], ["Co", "3b", 0, 0, 0.5], ["S", "6c", 0, 0, 0.1125]], "relaxed_in": "r²SCAN", "starting_structure": "a calculated one from the Open Quantum Materials Database"}, "values": {"net_doping_per_cm3": [1e+18, 1e+19, 1e+20, 1e+21], "seebeck_coefficient_microvolt_per_K": {"300 K": [623, 426, 238, 86], "600 K": [-106, 487, 327, 146], "900 K": [-298, -154, 332, 191]}, "seebeck_coefficient_with_scattering_by_density_of_states_microvolt_per_K": {"300 K": [535, 341, 171, 52], "600 K": [-329, 383, 263, 96], "900 K": [-344, -280, 228, 134]}, "seebeck_coefficient_by_axis_microvolt_per_K": {"a": {"300 K": [639, 442, 256, 98], "600 K": [-129, 504, 348, 164], "900 K": [-295, -147, 352, 209]}, "c": {"300 K": [608, 411, 221, 69], "600 K": [-72, 464, 299, 116], "900 K": [-301, -164, 297, 154]}}, "conductivity_over_relaxation_time_1e18_per_ohm_m_s": {"300 K": [0.014, 0.14, 1.4, 14], "600 K": [0.044, 0.14, 1.3, 13], "900 K": [0.67, 0.55, 1.3, 12]}, "conductivity_over_relaxation_time_by_axis_1e18_per_ohm_m_s": {"a": {"300 K": [0.01, 0.1, 1.0, 12], "600 K": [0.039, 0.12, 1.1, 12], "900 K": [0.62, 0.52, 1.2, 12]}, "c": {"300 K": [0.022, 0.22, 2.1, 17], "600 K": [0.054, 0.18, 1.7, 14], "900 K": [0.75, 0.63, 1.4, 12]}}, "undoped_seebeck_coefficient_microvolt_per_K": {"300 K": -694, "600 K": -402, "900 K": -310}, "undoped_seebeck_coefficient_with_scattering_by_density_of_states_microvolt_per_K": {"300 K": -848, "600 K": -485, "900 K": -348}, "undoped_seebeck_coefficient_by_axis_microvolt_per_K": {"a": {"300 K": -779, "600 K": -418, "900 K": -308}, "c": {"300 K": -574, "600 K": -377, "900 K": -313}}, "undoped_conductivity_over_relaxation_time_1e18_per_ohm_m_s": {"300 K": 6.8e-05, "600 K": 0.056, "900 K": 0.69}, "undoped_conductivity_over_relaxation_time_by_axis_1e18_per_ohm_m_s": {"a": {"300 K": 6e-05, "600 K": 0.051, "900 K": 0.64}, "c": {"300 K": 8.4e-05, "600 K": 0.066, "900 K": 0.77}}, "undoped_carriers_of_each_sign_per_cm3": {"300 K": 890000000000000.0, "600 K": 7.8e+17, "900 K": 1e+19}, "fermi_level_below_the_valence_band_top_eV": {"300 K": [-0.11, -0.05, 0.01, 0.13], "600 K": [-0.28, -0.17, -0.05, 0.11], "900 K": [-0.31, -0.28, -0.14, 0.07]}, "conductivity_mass_in_electron_masses": {"300 K": [2.0, 2.0, 2.0, 2.0], "600 K": [2.1, 2.1, 2.1, 2.2], "900 K": [2.3, 2.3, 2.3, 2.4]}, "seebeck_mass_in_electron_masses": {"300 K": [2.7, 2.8, 2.9, 3.0], "600 K": [2.9, 2.9, 2.9, 2.9], "900 K": [3.0, 3.0, 3.0, 3.0]}, "highest_power_factor_over_relaxation_time_1e10_W_per_m_K2_s": {"300 K": 11, "600 K": 27, "900 K": 43}, "doping_at_that_power_factor_per_cm3": {"300 K": 5e+20, "600 K": 1e+21, "900 K": 1e+21}, "seebeck_coefficient_at_that_power_factor_microvolt_per_K": {"300 K": 121, "600 K": 149, "900 K": 191}, "gap_of_these_bands_eV": 0.58}, "ground_state": {"method": "r²SCAN", "program": "dft", "energy_above_hull_meV_per_atom": 0, "magnetic_order": "none"}, "notes_on_the_results": {"notes": ["The undoped crystal's own electrons and holes change the coefficient by 10 μV/K or more up to 10¹⁹ per cm³ at 600 K and up to 10²⁰ at 900 K, and the second set's often at heavier doping and lower temperature too. Those values, of which some even have their sign reversed, hang on the gap, and on giving electrons and holes the same relaxation time. r²SCAN usually makes a gap too narrow. HSE06 gives these bands a gap of 1.23 eV.", "The bands have a gap of 0.58 eV, against a gap of 0.63 eV without spin–orbit coupling.", "Within 0.3 eV of their top, the valence bands have maxima at the zone-boundary point k = (0, 0, 1.5) (one valley) and at the zone-boundary point k = (0, 0, 1.5) (one valley, 0.10 eV lower). Here k is in the reciprocal axes of the conventional cell. Valleys with a barrier of under 15 meV between them count as one.", "The highest power factor is sought among the dopings of 10¹⁷ to 10²¹ per cm³ that give the coefficient the carriers' own sign, and leave the Fermi level within 0.5 eV of the gap. At 900 K it is still rising at one of those limits."]}, "run_times": {"this_property": ["r²SCAN+SOC single point with band energies (4 atoms, 338 k-points, bands at 80 k-points): 16 s on 4 vCPUs (AMD EPYC).", "r²SCAN+SOC single point with band energies, 2 runs (4 atoms, 338 k-points): 7 s (bands at 128 k-points) and 9 s (bands at 217 k-points) on 16 vCPUs (AMD EPYC).", "BoltzTraP2, band interpolation and Boltzmann transport (4 atoms, 5 bands, 385 irreducible k-points): 7 s on 4 vCPUs (Intel Xeon).", "BoltzTraP2, band interpolation and search for valleys (4 atoms, 5 bands, 385 irreducible k-points): 6 s on 4 vCPUs (Intel Xeon).", "Together these used 6.2 vCPU-minutes."]}}